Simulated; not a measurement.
{"formula": "VOF3", "space_group": "P2_1/c", "property": "point defect", "of": {"defect": "O on F's site", "site": ["F", "4e", 0.1537, 0.6365, 0.0458]}, "method": {"name": "HSE06 supercell at one k-point, with the atoms held where r²SCAN+rVV10 left them after a search in PBEsol, and corrected for its size", "program": "VASP 6.6.1, with our DFT code for the band gap and the permittivities, and pydefect 0.10.1 for the correction", "known_error": "This sort of defect wasn't checked systematically, but donors' levels deeper than 0.1 eV were 0.3 eV from measured ones on average, and anion vacancies' 0.5 eV."}, "notes": ["Charges from +3 to −1 were calculated, in a supercell of 80 atoms whose images lie 10.7 Å apart. There, at one mean-value k-point, away from Γ, VASP relaxed 18 defect structures with PBEsol, and then, with r²SCAN+rVV10, the best at each charge that the defect held. A relaxation stops, often at its first step in the second functional, once it is predicted to gain under 4 meV more in the first or 8 meV in the second, and that gain is counted. One that runs out of steps may have up to 50 meV left. The size correction (after Kumagai and Oba) uses a static permittivity of 3.7 to 6.4 by axis. Of three sites it is on the one that is lowest at a charge of −1, by 0.27 and 0.58 eV in PBEsol. Its other charges were started only there, and on another site its levels may differ.", "Only the nearest neighbours are listed, so longer bonds may be left out.", "The remaining notes are on the crystal's structure and ground state.", "In our tests on thirteen oxides of pentavalent V, the gap in r²SCAN was from 13% narrower than the measured one to 30% wider, and more often wider."], "caution": "Some of these results are doubtful; see the notes after them.", "values": {"host_band_gap_eV": 5.4, "stable_charges": [2, 1, 0, -1], "transition_levels": [{"charges": "+2/+1", "above_valence_band_eV": 2.14, "below_conduction_band_eV": 3.26}, {"charges": "+1/0", "above_valence_band_eV": 2.22, "below_conduction_band_eV": 3.18}, {"charges": "0/-1", "above_valence_band_eV": 3.19, "below_conduction_band_eV": 2.21}]}, "structure": {"cell": {"a": 5.483, "b": 4.991, "c": 9.255, "beta": 91.19}, "sites": [["V", "4e", 0.1746, 0.0836, 0.3758], ["O", "4e", 0.3029, 0.1664, 0.9406], ["F", "4e", 0.0478, 0.2066, 0.2102], ["F", "4e", 0.1537, 0.6365, 0.0458], ["F", "4e", 0.4105, 0.6105, 0.8146]], "relaxed_in": "r²SCAN+rVV10", "starting_structure": "a measured one from the Crystallography Open Database"}, "ground_state": {"method": "r²SCAN+rVV10", "program": "our DFT code", "energy_above_hull_meV_per_atom": 0, "magnetic_order": "none"}, "notes_on_the_results": {"notes": ["VASP then ran HSE06 on five of the defect's structures and on the perfect cell, with the atoms held. Those are the states that were stable in r²SCAN or might become so, and the hybrid hasn't tested any other charge. The valence-band top is the perfect cell's highest level, moved by r²SCAN's step from its k-point to the true top, and the gap of 5.4 eV is HSE06's by our DFT code.", "As the Fermi level rises through the gap, the defect's charge goes from +2 to +1, then 0, then −1. (+2/+1) lies 2.14 eV above the valence-band top and 3.26 eV below the conduction-band bottom. (+1/0) lies 2.22 eV above the valence-band top and 3.18 eV below the conduction-band bottom. (0/−1) lies 3.19 eV above the valence-band top and 2.21 eV below the conduction-band bottom.", "Counting from the valence-band top, the study from r²SCAN+rVV10's energies, in the same gap, has (+2/+1) at 1.41 eV; (+1/0) at 2.17 eV; (0/−1) at 3.15 eV.", "At a charge of −1, it has 2 V at 1.80 Å and 1 F at 2.35 Å, where F had 2 V at 1.92 to 1.97 Å and 1 F at 2.31 Å. At a charge of 0, with one unpaired electron and 49% of the atoms' spin on one O, it has 2 V at 1.89 to 1.96 Å and 1 F at 2.37 Å, where F had 2 V at 1.92 to 1.97 Å and 1 F at 2.31 Å. At a charge of +1, it has 1 O at 1.41 Å, 1 V at 1.91 Å and 1 F at 2.39 Å, where F had 2 V at 1.92 to 1.97 Å and 1 F at 2.31 Å (of which 1 V is now 2.19 Å away), and one O atom has moved 1.2 Å towards the defect's site. At a charge of +2, with one unpaired electron and 97% of the atoms' spin on one V and two O, it has 1 O at 1.22 Å, where F had 2 V at 1.92 to 1.97 Å and 1 F at 2.31 Å (of which 2 V are now 2.71 to 3.56 Å away and 1 F is now 2.94 Å away), and lies 1.4 Å off the site, and one F atom has moved 0.7 Å towards the defect's site.", "At a charge of +2, HSE06 leaves a force of 2.8 eV/Å, net of any in the perfect cell, on an atom, so that state might gain up to some tenths of an eV by relaxing.", "At a charge of −1 at least one starting structure didn't settle, or rearranged the whole cell, and is left out.", "The charge +1 is stable by only 0.04 eV, which is within this method's error, so it may not be stable at all. In such a compound of V, HSE06's gap may be too wide as well as too narrow, and the levels' depths err with it."]}, "run_times": {"this_property": ["Our DFT code, r²SCAN single point (20 atoms, 36 k-points): 10 s on 4 vCPUs (AMD EPYC).", "Our DFT code, r²SCAN single point (20 atoms, 150 k-points): 8 s on 16 vCPUs (AMD EPYC).", "Our DFT code, r²SCAN single point with band energies, 2 runs (20 atoms, 36 k-points): 7 s (bands at 46 k-points) and 9 s (bands at 93 k-points) on 16 vCPUs (AMD EPYC).", "Our DFT code, r²SCAN single point with band energies (20 atoms, 72 k-points, bands at 4 k-points): 16 s on 4 vCPUs (AMD EPYC).", "Our DFT code, HSE06 single point with band energies (20 atoms, 24 k-points, bands at 5 k-points): 71 s on 16 vCPUs (AMD EPYC).", "Our DFT code, r²SCAN DFPT Γ-point phonons, permittivity and Born charges with their ground state (20 atoms, 36 k-points, further k-points of its own for the field's response): 46 s on 16 vCPUs (AMD EPYC).", "pydefect, finite-size charge corrections, 22 runs: 2 to 3 s each on 4 vCPUs (AMD EPYC), summing to 54 s.", "Its runs, timed or not, include those on the perfect crystal, and the semilocal search for the defect's structures."]}}